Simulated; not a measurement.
{"molecule": "HfCp2", "what": "How bis(cyclopentadienyl)hafnium ionises, takes up an electron and breaks into ions, in the gas", "formula": "C10H10Hf", "ligands": {"Cp": "cyclopentadienyl"}, "about": "Each species is calculated as one molecule in vacuum, in its lowest form found. Molecules are chosen to fill series, and some have never been made.", "series": ["The ions of MCp2, in the gas", "The ions of HfCpX, in the gas", "The ions of HfX2, in the gas", "The ions of HfCp2Hₙ, in the gas", "The ions of HfCp₂₋ₙHₙ, in the gas", "The ions of HfCp2Meₙ, in the gas", "The ions of HfCp₂₋ₙMeₙ, in the gas", "The ions of HfCp2Fₙ, in the gas", "The ions of HfCp₂₋ₙFₙ, in the gas", "The ions of HfCp2Clₙ, in the gas", "The ions of HfCp₂₋ₙClₙ, in the gas", "The ions of HfCp2Brₙ, in the gas", "The ions of HfCp₂₋ₙBrₙ, in the gas", "The ions of HfCp2(NH2)ₙ, in the gas", "The ions of HfCp₂₋ₙ(NH2)ₙ, in the gas", "The ions of HfCp₂₋ₙ(NMe2)ₙ, in the gas", "The ions of HfCp2(OH)ₙ, in the gas", "The ions of HfCp₂₋ₙ(OH)ₙ, in the gas", "The ions of HfCp2(OMe)ₙ, in the gas", "The ions of HfCp₂₋ₙ(OMe)ₙ, in the gas", "Ions by the loss of Cp from MCp2, in the gas", "Ions by the loss of Cp from HfCpX, in the gas", "Ions by the loss of X from HfCpX, in the gas", "Ions by the loss of X from HfX2, in the gas", "Ions by the loss of Cp from HfCp2Hₙ, in the gas", "Ions by the loss of Cp from HfCp2Meₙ, in the gas", "Ions by the loss of Cp from HfCp2Fₙ, in the gas", "Ions by the loss of Cp from HfCp2Clₙ, in the gas", "Ions by the loss of Cp from HfCp2Brₙ, in the gas", "Ions by the loss of Cp from HfCp2(NH2)ₙ, in the gas", "Ions by the loss of Cp from HfCp2(OH)ₙ, in the gas", "Ions by the loss of Cp from HfCp2(OMe)ₙ, in the gas"], "method": {"program": "PySCF 2.15.1, with density fitting. Our own code converges most of its orbitals, by direct minimisation, moves the atoms, and does some of its sums in a faster order.", "structures": "Relaxed in ωB97X-D3(BJ) and def2-TZVP (def2-SVP on C and H past 12 atoms), with core potentials beyond Kr, and with diffuse s and p functions for an anion. Differences of its forces gave the harmonic vibrations. Hirshfeld's charges and spins rest on spherical, spin-restricted Hartree–Fock atoms in their ground configurations, with fractional fillings.", "search": "A neutral's shapes, conformers and spins were searched with the learned potential OrbMol-v2, and then with DFT. Each ion was relaxed in its likely spins, first in def2-SVP, from the neutral's structure, from forms that the potential proposed and, with up to 8 atoms, from stretched and bent ones. It's the lowest form that any start reached, even if its bonds changed. Other isomers weren't searched for, and may lie lower.", "energies": "Differences of single points on those structures, with all electrons and scalar relativity (X2C), in x2c-TZVPPall with diffuse s, p and d functions (on H, x2c-TZVPall with a diffuse s). Each electronic state is the lowest found in ωB97X-D3(BJ), and the other methods start from it. Open shells are unrestricted, and so is a singlet where that was found to lower it. The main method is ωB97M-V, whose VV10 term is added after convergence, and B2GP-PLYP is a double hybrid. Each species has the spin that is lowest in ωB97M-V, unless all three other functionals put another lower. PBE0, and r²SCAN more so, tend to spread a hole or an extra electron too widely, which makes such ions too stable. An anion counts only if it holds its electron, in ωB97M-V and at its own structure, since the energy of one that doesn't depends on the basis.", "shared_terms": "Every method's value includes the same spin–orbit shift, from two-component X2C with Boettger's screening, in a split-valence basis, with 30% exact and 70% non-collinear Slater exchange, whose spin part is scaled where a transition metal's spin would otherwise change. In tests that scaling itself lowered a state by up to 0.14 eV (2% of an ionisation energy), and which states had it isn't recorded. The shift can also miss much of a degenerate level's lowering, which matters most in small radicals of heavy metals. Adiabatic values and thresholds are for 0 K, with the same unscaled zero-point energies. Vertical ones have none. An affinity is positive where the anion lies below the neutral.", "neutrals_whose_search_was_refined_in_PBE0-D3(BJ)_in_dft": ["Cp"]}, "checks_against_measurements": ["On 24 measured vertical ionisation energies of transition metals' compounds (d⁰ and d¹⁰ halides and oxides, metallocenes and two carbonyls), ωB97M-V is off by a mean of 0.22 eV (2.3%), which passes the limit of 5% that was set beforehand, as do its trends. It had no case like this one, so this counts as unchecked.", "On 23 measured adiabatic ionisation energies of transition metals' compounds (small oxides, carbonyls, Cp compounds and three monofluorides), ωB97M-V is off by a mean of 0.22 eV (2.9%), which passes the limit of 5% that was set beforehand, as do its trends. It had no case like this one, so this counts as unchecked.", "On 36 measured adiabatic electron affinities of transition metals' compounds (mostly oxides and carbonyls, with only two halides), ωB97M-V is off by a mean of 0.20 eV (9.8%), which passes the limit of 12% that was set beforehand, as do its trends. It had no case like this one, so this counts as unchecked.", "On 14 measured vertical detachment energies (two thirds of them of metal halides' closed-shell anions), ωB97M-V is off by a mean of 0.13 eV (2.7%), but that is too few to judge. It gave no value for 1 more. Its mean signed error is -2.0%, and its largest is 0.22 eV. Its differences between related molecules are 17% off, and 5 of the 5 that are clearly not zero have the right sign. The other methods' mean errors are PBE0-D3(BJ) 11.1% on 14, r²SCAN-D4 15.0% on 14, B2GP-PLYP-D3(BJ) 5.4% on 14, CCSD(T) 1.2% on 14.", "On 16 measured thresholds of dissociative ionisation (of halomethanes, three hydrides and three carbonyls), ωB97M-V is off by a mean of 0.25 eV (2.1%), which passes the limit of 3% that was set beforehand, as do its trends. It had no case like this one, so this counts as unchecked.", "Vertical affinities and the other thresholds have no check of their own."], "check_of_the_search": "120 of these molecules, of up to 25 atoms, were drawn at random and calculated again from other starts, with twice the search. Of 63 main-group ones, 59 kept their ionisation energies and adiabatic affinity within 0.05 eV (about 0.5% of an ionisation energy), and in 1 a value changed by over 0.2 eV or only one search found the ion. Of 57 with a transition metal, 54 kept their ionisation energies and adiabatic affinity within 0.05 eV (about 0.5% of an ionisation energy), and in none a value changed by over 0.2 eV or only one search found the ion.", "check_in_a_second_code": "Psi4 1.11 repeated ωB97M-V's single points for 56 small molecules drawn at random, from its own first guess and with no search for the electronic state. Of 99 adiabatic ionisation energies and affinities, 88 agree within 0.02 eV (about 0.2% of an ionisation energy, or 1% of an affinity), and 9 differ by over 0.1 eV. In 8 of those Psi4's total energies are the higher, as they would be if it stopped in a higher state. The median difference is 0.3 meV. ", "doubts": ["Some of these results are doubtful; see the notes after them."], "ionisation": {"vertical_ionisation_energy": {"eV": {"ωB97M-V": 5.37, "PBE0-D3(BJ)": 5.5, "r²SCAN-D4": 5.61, "B2GP-PLYP-D3(BJ)": 5.45}, "agreement": "They agree on its sign, and span 0.24 eV (4% of ωB97M-V's).", "of_which_eV": {"spin–orbit": 0.0}}, "adiabatic_ionisation_energy": {"eV": {"ωB97M-V": 5.23, "PBE0-D3(BJ)": 5.31, "r²SCAN-D4": 5.39, "B2GP-PLYP-D3(BJ)": 5.29}, "agreement": "They agree on its sign, and span 0.16 eV (3% of ωB97M-V's).", "of_which_eV": {"zero-point": 0.04, "spin–orbit": 0.01}}, "the_ion's_relaxation_from_the_neutral's_structure_in_ωB97M-V_eV": -0.19, "the_orbital_that_is_emptied_in_ωB97M-V": {"percent_on": {"Hf 5d": 53, "Hf 6s": 37, "C 2p": 5}, "rms_radius_Å": 1.8, "without_that_electron_it_is_a": "doublet"}}, "attachment": {"vertical_electron_affinity": {"eV": {"ωB97M-V": 0.02, "PBE0-D3(BJ)": 0.23, "r²SCAN-D4": 0.29, "B2GP-PLYP-D3(BJ)": 0.12}, "agreement": "They leave its sign open, as one is within 0.05 eV of zero, and span 0.27 eV.", "of_which_eV": {"spin–orbit": -0.04}}, "adiabatic_electron_affinity": {"eV": {"ωB97M-V": 0.09, "PBE0-D3(BJ)": 0.3, "r²SCAN-D4": 0.37, "B2GP-PLYP-D3(BJ)": 0.19}, "agreement": "They agree on its sign, and span 0.28 eV (311% of ωB97M-V's).", "of_which_eV": {"zero-point": 0.07, "spin–orbit": -0.04}}, "anion's_vertical_detachment_energy": {"eV": {"ωB97M-V": 0.07, "PBE0-D3(BJ)": 0.26, "r²SCAN-D4": 0.32, "B2GP-PLYP-D3(BJ)": 0.16}, "agreement": "They agree on its sign, and span 0.25 eV (357% of ωB97M-V's).", "of_which_eV": {"spin–orbit": -0.05}}, "the_ion's_relaxation_from_the_neutral's_structure_in_ωB97M-V_eV": -0.01, "the_extra_electron's_orbital_in_the_relaxed_anion_in_ωB97M-V": {"percent_on": {"Hf 5d": 62, "C 2p": 20, "Hf 6s": 6, "beyond the free atoms' filled and partly filled shells": 11}, "rms_radius_Å": 2.3, "without_that_electron_it_is_a": "triplet"}}, "breaking": {"a_threshold_is": "The least energy that an electron has to bring, for two parts at rest in their lowest forms. An ion can appear later than that, since no barrier or rate of breaking is calculated, and attachment happens only at the molecule's resonances, which aren't calculated either. A negative threshold means that the step gives out energy. To break a bond into neutrals or an ion pair, an electron usually has to excite the molecule first, which can take several eV more than the energy given. Only the breaks that are listed were calculated, and another, such as one within a ligand or the loss of H2 or HX, may need less.", "breaks": [{"parts": [{"species": "HfCp", "name": "(cyclopentadienyl)hafnium", "spins": {"HfCp": "doublet", "HfCp⁺": "singlet", "HfCp⁻": "triplet"}, "in_ωB97M-V_eV": {"adiabatic ionisation energy": 5.97, "adiabatic electron affinity": 0.23}}, {"species": "Cp", "name": "cyclopentadienyl radical", "spins": {"Cp": "doublet", "Cp⁺": "triplet", "Cp⁻": "singlet"}, "in_ωB97M-V_eV": {"adiabatic ionisation energy": 8.32, "adiabatic electron affinity": 1.78}}], "thresholds": [{"bond dissociation energy at 0 K": "HfCp2 → HfCp + Cp", "eV": {"ωB97M-V": 4.51, "PBE0-D3(BJ)": 4.64, "r²SCAN-D4": 4.65, "B2GP-PLYP-D3(BJ)": 4.77}, "agreement": "They agree on its sign, and span 0.26 eV (6% of ωB97M-V's).", "of_which_eV": {"zero-point": -0.17, "spin–orbit": -0.07}}, {"dissociative ionisation": "e⁻ + HfCp2 → HfCp⁺ + Cp + 2 e⁻", "eV": {"ωB97M-V": 10.48, "PBE0-D3(BJ)": 10.55, "r²SCAN-D4": 10.55, "B2GP-PLYP-D3(BJ)": 10.71}, "agreement": "They agree on its sign, and span 0.23 eV (2% of ωB97M-V's).", "of_which_eV": {"zero-point": -0.14, "spin–orbit": 0.0}, "dissociation_energy_of_HfCp2⁺_into_these_in_ωB97M-V_eV": 5.25}, {"dissociative ionisation": "e⁻ + HfCp2 → HfCp + Cp⁺ + 2 e⁻", "eV": {"ωB97M-V": 12.83, "PBE0-D3(BJ)": 12.89, "r²SCAN-D4": 12.85, "B2GP-PLYP-D3(BJ)": 12.96}, "agreement": "They agree on its sign, and span 0.13 eV (1% of ωB97M-V's).", "of_which_eV": {"zero-point": -0.09, "spin–orbit": -0.07}, "dissociation_energy_of_HfCp2⁺_into_these_in_ωB97M-V_eV": 7.6}, {"dissociative attachment": "e⁻ + HfCp2 → HfCp⁻ + Cp", "eV": {"ωB97M-V": 4.28, "PBE0-D3(BJ)": 4.15, "r²SCAN-D4": 4.12, "B2GP-PLYP-D3(BJ)": 4.48}, "agreement": "They agree on its sign, and span 0.36 eV (8% of ωB97M-V's).", "of_which_eV": {"zero-point": -0.22, "spin–orbit": 0.01}, "dissociation_energy_of_HfCp2⁻_into_these_in_ωB97M-V_eV": 4.37}, {"dissociative attachment": "e⁻ + HfCp2 → HfCp + Cp⁻", "eV": {"ωB97M-V": 2.73, "PBE0-D3(BJ)": 2.91, "r²SCAN-D4": 2.96, "B2GP-PLYP-D3(BJ)": 2.94}, "agreement": "They agree on its sign, and span 0.23 eV (8% of ωB97M-V's).", "of_which_eV": {"zero-point": -0.16, "spin–orbit": -0.07}, "dissociation_energy_of_HfCp2⁻_into_these_in_ωB97M-V_eV": 2.82}, {"ion pair": "e⁻ + HfCp2 → HfCp⁺ + Cp⁻ + e⁻", "eV": {"ωB97M-V": 8.7, "PBE0-D3(BJ)": 8.82, "r²SCAN-D4": 8.86, "B2GP-PLYP-D3(BJ)": 8.87}, "agreement": "They agree on its sign, and span 0.17 eV (2% of ωB97M-V's).", "of_which_eV": {"zero-point": -0.14, "spin–orbit": 0.0}}]}], "notes": ["In ωB97M-V the lowest dissociative ionisation here is e⁻ + HfCp2 → HfCp⁺ + Cp + 2 e⁻, at 10.48 eV. It's the lowest in the other methods too.", "In ωB97M-V the lowest dissociative attachment here is e⁻ + HfCp2 → HfCp + Cp⁻, at 2.73 eV. It's the lowest in the other methods too."]}, "structures": [{"species": "HfCp2", "spin": "triplet", "⟨S²⟩_in_ωB97M-V": 2.0, "spins_relaxed": ["singlet", "triplet"], "electronic_energies_of_other_low_spins_over_this_one_eV": {"singlet": {"ωB97M-V": 0.03, "PBE0-D3(BJ)": 0.1, "r²SCAN-D4": 0.11, "B2GP-PLYP-D3(BJ)": 0.07, "note": "This is a mixture of spins (⟨S²⟩ is 0.95 in ωB97M-V), so the pure singlet's gap may differ much. It's probably about twice as large."}}, "starts_relaxed": {"by the learned potential": 66, "by DFT": 4}, "in_ωB97X-D3(BJ)": {"parts": [{"part": "Hf", "count": 1, "Hirshfeld_charge_e": 0.25, "Hirshfeld_spin": 1.51}, {"part": "Cp", "count": 2, "distances_Å": {"Hf–C": [2.426, 2.426, 2.494, 2.495, 2.528]}, "Hirshfeld_charge_e": -0.13, "Hirshfeld_spin": 0.24}], "angles_degrees": {"Cp–Hf–Cp": [155]}, "zero_point_energy_eV": 4.577, "atoms_Å": "Hf 0.000 0.000 0.000; C 2.020 1.334 -0.156; C 2.426 0.035 -0.581; C 2.326 -0.835 0.532; C 1.869 -0.093 1.649; C 1.674 1.255 1.228; H 2.026 2.238 -0.766; H 2.772 -0.237 -1.577; H 2.550 -1.902 0.526; H 1.714 -0.482 2.655; H 1.369 2.086 1.863; C -1.548 1.565 -1.025; C -1.898 1.465 0.357; C -2.418 0.157 0.582; C -2.382 -0.541 -0.650; C -1.852 0.318 -1.644; H -1.166 2.453 -1.528; H -1.834 2.265 1.095; H -2.797 -0.231 1.527; H -2.695 -1.574 -0.805; H -1.721 0.074 -2.697"}}, {"species": "HfCp2⁺", "spin": "doublet", "⟨S²⟩_in_ωB97M-V": 0.75, "spins_relaxed": ["doublet", "quartet"], "starts_relaxed": {"by the learned potential": 44, "by DFT": 4}, "in_ωB97X-D3(BJ)": {"parts": [{"part": "Hf", "count": 1, "Hirshfeld_charge_e": 0.69, "Hirshfeld_spin": 0.74}, {"part": "Cp", "count": 1, "distances_Å": {"Hf–C": [2.395, 2.406, 2.41, 2.449, 2.459]}, "Hirshfeld_charge_e": 0.16, "Hirshfeld_spin": 0.13}, {"part": "Cp", "count": 1, "distances_Å": {"Hf–C": [2.387, 2.397, 2.435, 2.436, 2.469]}, "Hirshfeld_charge_e": 0.15, "Hirshfeld_spin": 0.13}], "angles_degrees": {"Cp–Hf–Cp": [142]}, "zero_point_energy_eV": 4.617, "atoms_Å": "Hf 0.000 0.000 0.000; C -2.080 -0.877 0.952; C -2.364 0.347 0.277; C -1.690 1.404 0.954; C -0.975 0.817 2.047; C -1.232 -0.584 2.047; H -2.459 -1.863 0.683; H -3.018 0.460 -0.589; H -1.764 2.467 0.725; H -0.387 1.359 2.792; H -0.845 -1.311 2.765; C -0.618 -0.837 -2.149; C -0.103 0.474 -2.387; C 1.277 0.461 -2.062; C 1.618 -0.843 -1.613; C 0.447 -1.660 -1.671; H -1.638 -1.167 -2.346; H -0.660 1.325 -2.781; H 1.957 1.312 -2.141; H 2.615 -1.175 -1.312; H 0.395 -2.729 -1.464"}}, {"species": "HfCp2⁻", "spin": "quartet", "⟨S²⟩_in_ωB97M-V": 3.76, "spins_relaxed": ["doublet", "quartet"], "electronic_energies_of_other_low_spins_over_this_one_eV": {"doublet": {"ωB97M-V": 0.15, "PBE0-D3(BJ)": 0.24, "r²SCAN-D4": 0.24, "B2GP-PLYP-D3(BJ)": 0.08}}, "starts_relaxed": {"by the learned potential": 44, "by DFT": 5}, "in_ωB97X-D3(BJ)": {"parts": [{"part": "Hf", "count": 1, "Hirshfeld_charge_e": 0.02, "Hirshfeld_spin": 1.94}, {"part": "Cp", "count": 2, "distances_Å": {"Hf–C": [2.435, 2.436, 2.48, 2.482, 2.495]}, "Hirshfeld_charge_e": -0.51, "Hirshfeld_spin": 0.53}], "angles_degrees": {"Cp–Hf–Cp": [145]}, "zero_point_energy_eV": 4.511, "atoms_Å": "Hf 0.000 0.000 0.000; C 1.901 1.517 -0.137; C 2.408 0.248 -0.550; C 2.346 -0.629 0.572; C 1.819 0.093 1.683; C 1.538 1.421 1.243; H 1.828 2.410 -0.759; H 2.785 -0.003 -1.541; H 2.644 -1.677 0.578; H 1.673 -0.296 2.691; H 1.136 2.228 1.858; C -1.431 1.719 -0.965; C -1.766 1.622 0.421; C -2.370 0.347 0.643; C -2.397 -0.342 -0.605; C -1.828 0.504 -1.602; H -0.974 2.579 -1.456; H -1.612 2.395 1.174; H -2.754 -0.028 1.591; H -2.779 -1.349 -0.768; H -1.726 0.269 -2.661"}}], "notes_on_the_results": {"doubts": ["The singlet of HfCp2 lies too close to its triplet to be sure of its spin.", "In the reference determinant of B2GP-PLYP-D3(BJ), HfCp is a mixture of spins (⟨S²⟩ is 1.14, against 0.75 for a pure doublet), which makes B2GP-PLYP-D3(BJ) less sure.", "The methods disagree on the spin of HfCp⁺: the triplet is lower in PBE0-D3(BJ) and r²SCAN-D4, by up to 0.08 eV. The relaxed HfCp⁺ is taken as the singlet in every method.", "In ωB97M-V, HfCp⁺ is a mixture of spins (⟨S²⟩ is 0.61, against 0.00 for a pure singlet), and no energy is corrected for that.", "In the reference determinant of B2GP-PLYP-D3(BJ), HfCp⁻ is a mixture of spins (⟨S²⟩ is 2.36, against 2.00 for a pure triplet), which makes B2GP-PLYP-D3(BJ) less sure.", "HfCp2⁻ holds its electron so weakly that more diffuse functions might bind it markedly more."]}, "run_times": ["search over shapes, conformers and spins, with the learned potential OrbMol-v2, 2 runs (11 to 21 atoms): 37 to 231 s each on 4 vCPUs (AMD EPYC).", "ωB97X-D3(BJ) relaxations of a neutral species, with its vibrations, and its single points in four functionals and with spin–orbit coupling, and its ions at that structure, its Hartree–Fock orbitals and its dipole in small fields, in PySCF (21 atoms): 3,549 s on 16 vCPUs (Intel Xeon).", "search over the ions' shapes, conformers and spins, with the learned potential OrbMol-v2, 3 runs (10 to 21 atoms): 28 to 241 s each on 4 vCPUs (AMD EPYC).", "ωB97X-D3(BJ) relaxations of a cation, with its vibrations, and its single points in four functionals and with spin–orbit coupling, in PySCF (21 atoms): 1,810 s on 16 vCPUs (AMD EPYC).", "ωB97X-D3(BJ) relaxations of an anion, with its vibrations, and its single points in four functionals and with spin–orbit coupling, in PySCF (21 atoms): 3,196 s on 16 vCPUs (AMD EPYC).", "ωB97X-D3(BJ) relaxations of a neutral species, with its vibrations, and its single points in four functionals and with spin–orbit coupling, and its ions at that structure, its Hartree–Fock orbitals and its dipole in small fields, in PySCF (11 atoms): 1,444 s on 8 vCPUs (AMD EPYC).", "ωB97X-D3(BJ) relaxations of a cation, with its vibrations, and its single points in four functionals and with spin–orbit coupling, in PySCF (11 atoms): 960 s on 8 vCPUs (AMD EPYC).", "ωB97X-D3(BJ) relaxations of an anion, with its vibrations, and its single points in four functionals and with spin–orbit coupling, in PySCF (11 atoms): 1,619 s on 8 vCPUs (AMD EPYC).", "ωB97X-D3(BJ) relaxations of a neutral species, with its vibrations, and its single points in four functionals and with spin–orbit coupling, and its ions at that structure, its Hartree–Fock orbitals and its dipole in small fields, in PySCF (10 atoms): 519 s on 4 vCPUs (AMD EPYC).", "ωB97X-D3(BJ) relaxations of a cation, with its vibrations, and its single points in four functionals and with spin–orbit coupling, in PySCF (10 atoms): 537 s on 4 vCPUs (AMD EPYC).", "ωB97X-D3(BJ) relaxations of an anion, with its vibrations, and its single points in four functionals and with spin–orbit coupling, in PySCF (10 atoms): 441 s on 4 vCPUs (AMD EPYC)."]}